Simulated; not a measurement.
{"formula": "BaGe2S5", "space_group": "Fd-3m", "property": "Bader charges", "method": {"name": "r²SCAN+rVV10, with Bader's analysis of the density", "program": "our DFT code", "known_error": "In our tests on over 100 crystals, our DFT code's and VASP's mean charges of an element differed by 0.01 e in the median, and by about 0.3 e at most, in perchlorates, where our DFT code's match a calculation with all the electrons."}, "notes": ["Sites are numbered by element in the order of the structure's list, and are given only where an element's atoms differ by 0.05 e or more.", "A Bader charge is not an oxidation state: in a salt it's usually smaller, and in an alloy it also counts how the atoms share the space.", "Our own script averages the atoms' charges, and gives any maximum of the density on a bond between two like atoms of a non-metal or metalloid to those atoms.", "The remaining notes are on the crystal's structure and ground state.", "The gap in r²SCAN+rVV10 is typically 20 to 30% too narrow, by our tests."], "values": {"mean_charges_e": {"Ba": 1.58, "Ge": 1.45, "S": -0.9}, "charges_of_unlike_sites_e": {"S1": -1.03, "S2": -0.8}, "mean_basin_volumes_Å3": {"Ba": 28.4, "Ge": 12.4, "S": 31.0}}, "structure": {"origin_choice": 2, "cell": {"a": 14.936}, "sites": [["Ba", "16c", 0, 0, 0], ["Ge", "32e", 0.2913, 0.2913, 0.2913], ["S", "32e", 0.2083, 0.2083, 0.2083], ["S", "48f", 0.4501, 0.125, 0.125]], "relaxed_in": "r²SCAN+rVV10", "starting_structure": "a measured one from the Crystallography Open Database"}, "ground_state": {"method": "r²SCAN+rVV10", "program": "our DFT code", "energy_above_hull_meV_per_atom": 0, "magnetic_order": "none"}, "run_times": {"this_property": ["Our DFT code, r²SCAN+rVV10 single point with Bader charges (32 atoms, 4×4×4 k-mesh): 24 s on 16 vCPUs (AMD EPYC)."]}}